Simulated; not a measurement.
{"formula": "GdYAg2O4", "space_group": "P-3m1", "property": "magnetocrystalline anisotropy and orbital moments", "method": {"name": "r²SCAN with spin–orbit coupling, in the projected form, by second variation, and then self-consistently", "program": "dft", "known_error": "On insulators of Gd and Eu in our tests, the results that passed our checks missed the measured anisotropy by up to 0.4 meV for each such atom. r²SCAN has no unique form for spins that can tilt. On 60 random magnets with small cells, in the DFT code but with older PAW data and coarser k-meshes, the spin–orbit part in its multicollinear form, which we trust less, differed from the projected form's by a median of 21%, and had the other sign for 6."}, "notes": ["These values belong to the calculated collinear order, which may well not be the real one, and another order would have others.", "A half-filled f shell has next to no orbital moment, so its own anisotropy is small. In our tests on gadolinium and on compounds of it and of europium, the results that passed our checks missed the measured anisotropy by up to 0.4 meV for each such atom in insulators, in r²SCAN, and by up to 1.8 in metals, in PBEsol.", "The anisotropy is for 0 K, and includes the dipolar energy. We haven't tested the orbital moments against measurements.", "The remaining notes are on the crystal's structure and ground state.", "The gap in r²SCAN is typically 20 to 30% too narrow, by our tests.", "r²SCAN can choose the wrong magnetic order, or give one to a crystal that really has none."], "values": {"anisotropy_constant_MJ_per_m3": 0.19, "anisotropy_energy_meV_per_magnetic_atom": 0.16, "easy_axis": "[−0.06 −0.13 1]", "hard_axis": "[0.50 1 0.01]", "direction_is_clear_of_the_known_error": false, "orbital_moments_μB": {"spins along [−0.06 −0.13 1]": {"Gd": 0.019}, "spins along a": {"Gd": 0.016}}}, "structure": {"cell": {"a": 3.542, "c": 12.411}, "sites": [["Ag", "2d", "1/3", "2/3", 0.2517], ["Gd", "1a", 0, 0, 0], ["Y", "1b", 0, 0, 0.5], ["O", "2d", "1/3", "2/3", 0.0861], ["O", "2d", "1/3", "2/3", 0.4174]], "relaxed_in": "r²SCAN", "starting_structure": "a calculated one from the Open Quantum Materials Database"}, "ground_state": {"method": "r²SCAN", "program": "dft", "energy_above_hull_meV_per_atom": 4, "magnetic_order": "antiferromagnetic"}, "notes_on_the_results": {"notes": ["In the calculated order, spins are opposed in 2/3 of the Gd–Gd pairs at 3.54 Å. The real crystal's pattern can be another.", "Spin–orbit coupling is added to the collinear state by second variation, and then self-consistently. In r²SCAN the spin moments within atomic spheres are Gd ±6.85 μB. Without spin–orbit coupling, and on a rough k-mesh, the gap is about 2.9 eV. With the coupling, the narrowest in the self-consistent runs is 2.85 eV.", "The easiest direction comes out as [−0.06 −0.13 1]. Spins along a cost 0.158 meV per magnetic atom more, and along [0.50 1 0.01], the hardest, 0.471. The barrier between the first two is K = 0.187 MJ/m³. K is less than semilocal functionals can miss by for half-filled f shells, so which direction is easier isn't settled. The order has less symmetry than the crystal, and this is for the domain whose spins are reversed by the shortest step along [110] and kept by that along a.", "In meV per magnetic atom, the energy along a less that along [−0.06 −0.13 1] is made of +0.238 from spin–orbit coupling in second variation, −0.011 from making it self-consistent and −0.070 from the dipolar fields between the atoms (without a sample's shape). Half the change in each element's spin–orbit energy is Ag +0.065, Gd +0.125, Y +0.000, O +0.017. That splits what two elements cause together equally between them, and would add up to the first part if second order were exact.", "Orbital moments are means over a site's atoms, projected on orthogonalised (Löwdin) atomic orbitals, in second variation, and positive where parallel to the atom's spin.", "The dipolar part is summed over the spin density of the run without spin–orbit coupling. It leaves out each atom's field on itself, taking an atom to be all the points that lie nearest to it. With touching spheres as the atoms, it would be −0.067 meV per magnetic atom, in place of −0.070.", "In its projected form, r²SCAN sees the spin density only along the direction that is being tested, so a tilt of the spins away from that direction has no exchange field.", "The finest k-mesh has 256 points, with a smearing of 0.05 eV. The directions are compared by their free energies at that smearing. The PAW data and the cutoff, of 594 eV, are the defaults of the DFT code."]}, "run_times": {"this_property": ["r²SCAN single point (16 atoms, 32 k-points, spin-polarised): 11 s on 16 vCPUs (Intel Xeon).", "NumPy and SciPy, dipolar sum over the spin density: 6 s on 16 vCPUs (Intel Xeon).", "r²SCAN single point with force-theorem magnetic anisotropy, continued from the converged state, 2 runs (16 atoms, 32 k-points, spin-polarised): 26 s and 77 s (256-point k-mesh for the non-self-consistent bands) on 16 vCPUs (Intel Xeon).", "r²SCAN+SOC single point, 4 runs (16 atoms, 256 k-points, non-collinear): 2.2 to 2.7 min each on 16 vCPUs (Intel Xeon), summing to 10 min.", "Together these used 3.2 vCPU-hours."]}}